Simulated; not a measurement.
{"formula": "Fr2KEuBr6", "space_group": "Fm-3m", "property": "band gap", "method": {"name": "HSE06, without phonons or spin–orbit coupling", "program": "dft", "known_error": "We have no test on trivalent europium, whose empty 4f level may set the gap, and in our tests on three chalcogenides of divalent europium, whose gaps start from 4f levels, HSE06 was 1 to 1.5 eV narrower than the measured gap."}, "notes": ["The least direct gap is taken within one spin.", "Spin–orbit coupling, which is left out, splits a partly filled f shell, and may change this gap markedly.", "The remaining notes are on the crystal's structure and ground state.", "Nearly all the compounds of Fr from which the hull is built are copies of like elements' compounds, so a missing competing phase is likelier than usual.", "r²SCAN puts Eu's filled 4f levels too high, which narrows the gap of a compound of divalent Eu or closes it, and its volume can be 5% too small. It also binds trivalent Eu too weakly, by about 0.6 eV for each Eu atom beyond its usual error, in our test against measurement.", "r²SCAN+rVV10 can choose the wrong magnetic order, or give one to a crystal that really has none."], "caution": "The crystal's structure or ground state is in some doubt; see the notes after the results.", "structure": {"cell": {"a": 11.761}, "sites": [["Fr", "8c", 0.25, 0.25, 0.25], ["K", "4a", 0, 0, 0], ["Eu", "4b", 0.5, 0.5, 0.5], ["Br", "24e", 0.2602, 0, 0]], "relaxed_in": "r²SCAN+rVV10", "starting_structure": "a guess, made by putting other elements into another crystal's structure, with its cell estimated from like compounds, by learned potentials and a fit to DFT's volumes"}, "values": {"band_gap_eV": 1.75, "gap_type": "indirect", "valence_top_at": "Γ", "conduction_bottom_at": "L", "least_direct_gap_eV": 1.82, "least_direct_gap_at": "X", "band_gap_with_spin_orbit_eV": null}, "ground_state": {"method": "r²SCAN+rVV10", "program": "dft", "energy_above_hull_meV_per_atom": 19, "band_gap_eV": 0.24, "band_gap_with_spin_orbit_eV": 0.19, "magnetic_order": "ferromagnetic", "kind_of_order_is_decided_in_this_method": false}, "notes_on_the_results": {"notes": ["Both edges belong to the majority spin.", "HSE06 with spin–orbit coupling isn't set up here for magnets. The change that the coupling makes in r²SCAN+rVV10 would leave a gap of 1.70 eV, but what it does to this partly filled shell there needn't hold in HSE06.", "The remaining notes are on the crystal's structure and ground state.", "Its Eu has a moment of about 6 μB, which marks it as trivalent, or nearly so. The real trivalent ion has no moment in its ground state, since its orbital moment, which is left out here, cancels its spin. r²SCAN+rVV10 also puts its one empty majority-spin 4f level at or just above the Fermi level, which closes any real gap or makes it far too narrow.", "The magnetic order is undecided, since the lowest states are too close to rank with confidence. The spins lie 8.3 Å or more apart and hardly couple, so they would be paramagnetic at all but the lowest temperatures.", "A distortion to a lower symmetry strains the crystal by up to 1.4% and shifts atoms by up to 0.02 Å, which is averaged out in the structure that is given."]}, "run_times": {"this_property": ["HSE06 single point with band energies (10 atoms, 16 k-points, bands at 2 k-points, spin-polarised): 16 s on 32 vCPUs (AMD EPYC)."]}}